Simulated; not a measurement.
{"formula": "PuCu2Si2", "space_group": "I4/mmm", "property": "magnetic ground state among collinear orders", "method": {"name": "r²SCAN", "program": "dft", "known_error": "On compounds of Ce, Yb and the actinides in our tests, it told rightly whether a magnet has a net moment or is an antiferromagnet in 29 of 41, and gave moments to 30 of 43 that have no magnetic order."}, "notes": ["The moments are spins alone, and a site's is that within a sphere whose radius is about 0.4 of its atom's shortest bond.", "The values with spin–orbit coupling rest on a further run, with no atom moved and the spins started along c. All the others leave it out. A small change in an actinide's spin doesn't show that the coupling matters little.", "A partly filled 5f shell has several states in r²SCAN, and a calculation can end in one that is up to 0.1 eV per atom above the lowest, with another gap and another ranking of the magnetic orders. In our tests, r²SCAN's volumes for metals with moments on plutonium ran from 6% too small to 10% too large.", "The moments on plutonium are the spins alone, without the orbital moment, which opposes the spin and is usually as large or larger. The real moments on plutonium, and their order, may be quite different, and in many such metals they vanish. With five 5f electrons plutonium's real moment is about 1 μB at most, and with six it is zero, so a larger spin here doesn't mean a larger real moment.", "The fillings of the 5f orbitals in these states weren't compared, so some of the difference between them may not be a coupling of the spins.", "DFT can miss strong correlation in the 5f bands of plutonium, so the real states at the Fermi level may be quite different.", "r²SCAN can give a metal moments that are too large, or that the real one lacks, and can choose the wrong order."], "caution": "Some of these results are doubtful; see the notes after them.", "structure": {"cell": {"a": 4.011, "c": 9.839}, "sites": [["Pu", "2a", 0, 0, 0], ["Cu", "4d", 0, 0.5, 0.25], ["Si", "4e", 0, 0, 0.3804]], "relaxed_in": "r²SCAN", "starting_structure": "a calculated one from the Materials Project"}, "values": {"magnetic_order": "antiferromagnetic", "kind_of_order_is_decided_in_this_method": true, "net_moment_μB_per_formula_unit": 0.0, "site_moments_μB": {"Pu": [4.84, -4.84]}, "with_spin_orbit": {"sizes_of_spin_moments_μB": {"Pu": 4.63}}, "without_it_on_the_same_k_points": {"sizes_of_spin_moments_μB": {"Pu": 4.84}}, "list_of_orders": [{"order": "the ground state's order (spins opposed in 3/4 of the Pu–Pu pairs at 4.01 Å and half at 5.69 Å)", "energy_meV_per_magnetic_atom": -38}, {"order": "spins opposed in half of the Pu–Pu pairs at 4.01 Å and half at 5.69 Å", "energy_meV_per_magnetic_atom": -26}, {"order": "spins opposed in all of the Pu–Pu pairs at 4.01 Å and half at 5.69 Å", "energy_meV_per_magnetic_atom": -26}, {"order": "spins opposed in half of the Pu–Pu pairs at 4.01 Å and 1/4 at 5.69 Å", "energy_meV_per_magnetic_atom": -24}, {"order": "parallel spins", "energy_meV_per_magnetic_atom": 0}]}, "ground_state": {"method": "r²SCAN", "program": "dft", "energy_above_hull_meV_per_atom": 0}, "notes_on_the_results": {"notes": ["By their coarse meshes of k-points, the list's energies can be several meV off.", "Spins are opposed in 3/4 of the Pu–Pu pairs at 4.01 Å and in half at 5.68 Å.", "This is the lowest state found from six collinear starts. The list's distances and energies, per Pu, are from rougher runs with fewer k-points, on the structure relaxed from parallel spins. With the two compared states relaxed and with the full k-points, this state lies 39 meV per Pu below parallel spins. The list leaves out further states, from +66 up.", "Spin–orbit coupling takes the ground state's density of states at the Fermi level from 0.34 to 0.51 per eV per atom. So large a change may come from a sharp peak, and is then unreliable."]}}